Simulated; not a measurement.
{"formula": "Y5P4Se", "space_group": "Immm", "property": "electric field gradients and quadrupole couplings", "method": {"name": "r²SCAN", "program": "dft", "known_error": "In our tests on 74 crystals, 83 quadrupole couplings of various elements lay typically 10% from the measured ones, and within 25% four times in five, though small ones can be far off."}, "notes": ["The gradients are for atoms at rest. Vzz is the tensor's principal value of largest size. A site's number counts its element's sites in the structure's order."], "caution": "Some of these results are doubtful; see the notes after them.", "values": {"sites": {"Y1": {"Vzz_1e21_V_per_m2": 5.17, "asymmetry": 0.01}, "Y2": {"Vzz_1e21_V_per_m2": -0.14, "asymmetry": 0.84}, "Y3": {"Vzz_1e21_V_per_m2": -2.59, "asymmetry": 0.4}, "P1": {"Vzz_1e21_V_per_m2": 0.23, "asymmetry": 0.52, "Vzz_axis": "along b (towards a neighbouring Y)"}, "P2": {"Vzz_1e21_V_per_m2": 0.58, "asymmetry": 0.55, "Vzz_axis": "along b (towards a neighbouring Y)"}, "Se": {"Vzz_1e21_V_per_m2": -2.85, "asymmetry": 0.11}}}, "structure": {"cell": {"a": 4.024, "b": 5.688, "c": 20.175}, "sites": [["Y", "2a", 0, 0, 0], ["Y", "4i", 0, 0, 0.1994], ["Y", "4i", 0, 0, 0.3928], ["P", "4j", 0.5, 0, 0.0989], ["P", "4j", 0.5, 0, 0.2991], ["Se", "2d", 0.5, 0, 0.5]], "relaxed_in": "r²SCAN", "starting_structure": "a calculated one from the Alexandria database"}, "ground_state": {"method": "r²SCAN", "program": "dft", "energy_above_hull_meV_per_atom": 4, "magnetic_order": "none"}, "notes_on_the_results": {"notes": ["At P1, a coarser mesh of k-points changes the gradient by 8%.", "By Löwdin's projections, P1's p orbital along the axis of Vzz holds 1.38 electrons, and the two across it 1.37 each on average; P2's p orbital along the axis of Vzz holds 1.36 electrons, and the two across it 1.37 each on average. These counts move charge from anions to cations, so they compare only between sites with like neighbours, and to about 0.03 electron. In our tests an imbalance of under 0.2 electron followed the gradient poorly.", "At Y1, Y2, Y3 and Se, a coarser mesh of k-points may change the gradient by up to a quarter, or by 0.04 × 10²¹ V/m² where it is small.", "Where the asymmetry is near 1, Vzz's sign and axis say little."]}, "run_times": {"this_property": ["r²SCAN single point with electric field gradients, 2 runs (10 atoms): 11 s (972 k-points) and 17 s (1,600 k-points) on 16 vCPUs (AMD EPYC).", "r²SCAN single point (10 atoms, 392 k-points): 27 s on 4 vCPUs (AMD EPYC).", "Together these used 9.3 vCPU-minutes."]}}